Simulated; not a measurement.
{"formula": "Ca2Ta2O7", "space_group": "C2", "property": "relaxed structure and ground state", "method": {"name": "r²SCAN", "program": "dft", "spin_orbit_shift_from": {"band gap": "r²SCAN+SOC", "formation energy": "r²SCAN+SOC"}, "in_general": "The crystal is relaxed with density functional theory in a plane-wave PAW code, using r²SCAN, a meta-GGA functional, with spin. DFT starts from a learned potential's guess (PET-MAD or PET-OMat) where that lies near the starting structure, and from the starting structure too where the guess goes far. A few collinear magnetic orders are tried wherever a moment survives, and the relaxation keeps the starting symmetry unless such an order lowers it. All this is at 0 K, for perfectly ordered crystals, without zero-point energy, spin–orbit coupling, a Hubbard U or long-range dispersion forces.", "caveats": ["The edges weren't searched for, so the gap with spin–orbit coupling may be narrower."]}, "values": {"volume_Å3_per_atom": 12.89, "density_g_per_cm3": 6.49, "formation_energy_eV_per_atom": -3.314, "cohesive_energy_eV_per_atom": 6.95, "band_gap_eV": 3.86, "least_direct_gap_eV": 3.97, "formation_energy_with_spin_orbit_eV_per_atom": -3.312, "band_gap_with_spin_orbit_eV": 3.7, "magnetic_order": "none"}, "structure": {"cell": {"a": 12.717, "b": 7.377, "c": 42.514, "beta": 95.7}, "sites": [["Ca", "2a", 0, 0, 0], ["Ca", "2b", 0, 0.0187, 0.5], ["Ca", "4c", 0.0288, 0.2953, 0.3563], ["Ca", "4c", 0.0695, 0.7912, 0.927], ["Ca", "4c", 0.0747, 0.0342, 0.7156], ["Ca", "4c", 0.1046, 0.754, 0.5676], ["Ca", "4c", 0.1015, 0.2638, 0.5715], ["Ca", "4c", 0.1246, 0.5165, 0.8597], ["Ca", "4c", 0.1273, 0.283, 0.1395], ["Ca", "4c", 0.1224, 0.7911, 0.1431], ["Ca", "4c", 0.1498, 0.5242, 0.4261], ["Ca", "4c", 0.1749, 0.7747, 0.288], ["Ca", "4c", 0.1838, 0.2735, 0.7878], ["Ca", "4c", 0.1929, 0.2649, 0.2919], ["Ca", "4c", 0.2467, 0.2448, 0.0031], ["Ta", "2a", 0, 0.5429, 0], ["Ta", "2b", 0, 0.5142, 0.5], ["Ta", "4c", 0.0366, 0.7739, 0.3559], ["Ta", "4c", 0.0617, 0.2657, 0.9307], ["Ta", "4c", 0.0605, 0.53, 0.2105], ["Ta", "4c", 0.0652, 0.0296, 0.2186], ["Ta", "4c", 0.0703, 0.5032, 0.7165], ["Ta", "4c", 0.1179, 0.0206, 0.8556], ["Ta", "4c", 0.1303, 0.0345, 0.4281], ["Ta", "4c", 0.187, 0.779, 0.784], ["Ta", "4c", 0.1889, 0.0132, 0.0705], ["Ta", "4c", 0.1882, 0.5159, 0.0716], ["Ta", "4c", 0.2113, 0.0197, 0.6416], ["Ta", "4c", 0.2116, 0.522, 0.641], ["Ta", "4c", 0.2485, 0.767, 0.4981], ["O", "4c", 0.0027, 0.7079, 0.312], ["O", "4c", 0.003, 0.5152, 0.4534], ["O", "4c", 0.0049, 0.0135, 0.4493], ["O", "4c", 0.0149, 0.313, 0.3043], ["O", "4c", 0.0173, 0.0296, 0.1703], ["O", "4c", 0.0186, 0.2804, 0.2162], ["O", "4c", 0.0359, 0.0613, 0.0627], ["O", "4c", 0.0423, 0.568, 0.2577], ["O", "4c", 0.0573, 0.4211, 0.0852], ["O", "4c", 0.0566, 0.1912, 0.885], ["O", "4c", 0.0594, 0.8009, 0.8751], ["O", "4c", 0.0596, 0.9779, 0.6486], ["O", "4c", 0.0606, 0.3259, 0.9751], ["O", "4c", 0.0607, 0.5171, 0.1653], ["O", "4c", 0.0652, 0.7265, 0.9773], ["O", "4c", 0.0646, 0.5966, 0.629], ["O", "4c", 0.068, 0.2401, 0.4065], ["O", "4c", 0.0736, 0.8292, 0.4016], ["O", "4c", 0.0823, 0.9768, 0.7738], ["O", "4c", 0.0926, 0.5829, 0.7964], ["O", "4c", 0.0997, 0.0276, 0.2636], ["O", "4c", 0.1025, 0.3119, 0.5077], ["O", "4c", 0.102, 0.7183, 0.5068], ["O", "4c", 0.1167, 0.7817, 0.2104], ["O", "4c", 0.1372, 0.5193, 0.026], ["O", "4c", 0.1397, 0.7592, 0.0791], ["O", "4c", 0.1401, 0.5716, 0.3637], ["O", "4c", 0.1487, 0.929, 0.3424], ["O", "4c", 0.1556, 0.4629, 0.9213], ["O", "4c", 0.1594, 0.2714, 0.6342], ["O", "4c", 0.1578, 0.3165, 0.7363], ["O", "4c", 0.1604, 0.7167, 0.7385], ["O", "4c", 0.1739, 0.0889, 0.9424], ["O", "4c", 0.1821, 0.5193, 0.6859], ["O", "4c", 0.1841, 0.9751, 0.0244], ["O", "4c", 0.1887, 0.2373, 0.8396], ["O", "4c", 0.1882, 0.9892, 0.5955], ["O", "4c", 0.1955, 0.8536, 0.8289], ["O", "4c", 0.1955, 0.0428, 0.1171], ["O", "4c", 0.203, 0.1015, 0.2065], ["O", "4c", 0.2076, 0.4613, 0.2246], ["O", "4c", 0.2136, 0.2061, 0.4561], ["O", "4c", 0.2105, 0.8202, 0.4536], ["O", "4c", 0.226, 0.0142, 0.5136], ["O", "4c", 0.2325, 0.0399, 0.6886], ["O", "4c", 0.2329, 0.2674, 0.3512], ["O", "4c", 0.2344, 0.5316, 0.596], ["O", "4c", 0.236, 0.2612, 0.0622], ["O", "4c", 0.2486, 0.4876, 0.1146]], "relaxed_in": "r²SCAN", "starting_structure": "a measured one from the Crystallography Open Database", "before_relaxation": {"space_group": "C2", "cell": {"a": 12.726, "b": 7.38, "c": 42.358, "beta": 95.77}, "sites": [["Ca", "2a", 0, 0, 0], ["Ca", "2b", 0, 0.017, 0.5], ["Ca", "4c", 0.0329, 0.277, 0.3564], ["Ca", "4c", 0.0643, 0.768, 0.9269], ["Ca", "4c", 0.0737, 0.0261, 0.7142], ["Ca", "4c", 0.1011, 0.7537, 0.5693], ["Ca", "4c", 0.1043, 0.267, 0.5716], ["Ca", "4c", 0.1237, 0.515, 0.8587], ["Ca", "4c", 0.1274, 0.2707, 0.1422], ["Ca", "4c", 0.1275, 0.7757, 0.1409], ["Ca", "4c", 0.1521, 0.5176, 0.4274], ["Ca", "4c", 0.1764, 0.7809, 0.2878], ["Ca", "4c", 0.1838, 0.267, 0.7875], ["Ca", "4c", 0.1858, 0.2807, 0.2889], ["Ca", "4c", 0.2469, 0.2422, 0.0023], ["Ta", "2a", 0, 0.5389, 0], ["Ta", "2b", 0, 0.5151, 0.5], ["Ta", "4c", 0.0361, 0.7717, 0.3559], ["Ta", "4c", 0.0606, 0.2609, 0.9306], ["Ta", "4c", 0.0618, 0.5286, 0.2112], ["Ta", "4c", 0.0659, 0.0284, 0.2184], ["Ta", "4c", 0.0715, 0.5022, 0.7159], ["Ta", "4c", 0.1174, 0.017, 0.8559], ["Ta", "4c", 0.1305, 0.0341, 0.4284], ["Ta", "4c", 0.186, 0.776, 0.7839], ["Ta", "4c", 0.1892, 0.0075, 0.0707], ["Ta", "4c", 0.1894, 0.508, 0.0717], ["Ta", "4c", 0.2112, 0.021, 0.642], ["Ta", "4c", 0.2126, 0.523, 0.641], ["Ta", "4c", 0.2482, 0.7679, 0.4982], ["O", "4c", 0.0022, 0.713, 0.3122], ["O", "4c", 0.003, 0.517, 0.4538], ["O", "4c", 0.0062, 0.009, 0.4492], ["O", "4c", 0.0145, 0.316, 0.3046], ["O", "4c", 0.0176, 0.024, 0.1706], ["O", "4c", 0.0185, 0.282, 0.2163], ["O", "4c", 0.0361, 0.057, 0.0629], ["O", "4c", 0.044, 0.562, 0.2583], ["O", "4c", 0.0546, 0.426, 0.0843], ["O", "4c", 0.0563, 0.188, 0.8849], ["O", "4c", 0.0585, 0.8, 0.875], ["O", "4c", 0.0595, 0.983, 0.6489], ["O", "4c", 0.0603, 0.323, 0.9753], ["O", "4c", 0.0627, 0.512, 0.1662], ["O", "4c", 0.0661, 0.723, 0.9772], ["O", "4c", 0.0674, 0.603, 0.628], ["O", "4c", 0.0701, 0.24, 0.4066], ["O", "4c", 0.0728, 0.836, 0.402], ["O", "4c", 0.0803, 0.973, 0.7738], ["O", "4c", 0.0926, 0.579, 0.7965], ["O", "4c", 0.1, 0.034, 0.2633], ["O", "4c", 0.1004, 0.313, 0.5069], ["O", "4c", 0.1031, 0.72, 0.5064], ["O", "4c", 0.1182, 0.781, 0.2124], ["O", "4c", 0.1364, 0.515, 0.0267], ["O", "4c", 0.1399, 0.759, 0.0788], ["O", "4c", 0.1408, 0.573, 0.3629], ["O", "4c", 0.1449, 0.937, 0.3429], ["O", "4c", 0.1563, 0.454, 0.9223], ["O", "4c", 0.1603, 0.274, 0.6346], ["O", "4c", 0.16, 0.322, 0.7363], ["O", "4c", 0.1611, 0.717, 0.7388], ["O", "4c", 0.1745, 0.091, 0.9425], ["O", "4c", 0.1815, 0.52, 0.6857], ["O", "4c", 0.1834, 0.974, 0.0248], ["O", "4c", 0.1865, 0.233, 0.8399], ["O", "4c", 0.1889, 0.991, 0.596], ["O", "4c", 0.1946, 0.851, 0.8291], ["O", "4c", 0.1969, 0.041, 0.1171], ["O", "4c", 0.2046, 0.101, 0.2053], ["O", "4c", 0.208, 0.458, 0.2259], ["O", "4c", 0.2142, 0.209, 0.4563], ["O", "4c", 0.2135, 0.819, 0.4537], ["O", "4c", 0.2274, 0.013, 0.5136], ["O", "4c", 0.2336, 0.042, 0.6888], ["O", "4c", 0.2345, 0.271, 0.3513], ["O", "4c", 0.2348, 0.532, 0.5962], ["O", "4c", 0.2377, 0.262, 0.0633], ["O", "4c", 0.2466, 0.492, 0.1156]]}}, "measured": ["The calculation began from the structure of COD 1526160 (Grey et al., Journal of Solid State Chemistry, 2001)."], "notes_on_the_results": {"notes": ["Relaxed Ca₂Ta₂O₇: space group C2, 154 atoms in the primitive cell, 12.89 Å³ per atom, 6.49 g/cm³", "Neighbours: Ca1, Ca5, Ca6, Ca7 and Ca11 have 8 O at 2.30 to 2.95 Å [more O from 3.47 Å]. Ca2 and Ca13 have 8 O (2 at 2.16 to 2.22 and 6 at 2.53 to 2.88 Å, the nearest two 173 to 178° apart) [distorted CaO₈ hexagonal bipyramid]. Ca3 and Ca4 have 7 O (2 at 2.18 to 2.21 and 5 at 2.47 to 2.68 Å, the nearest two 168 to 169° apart) [1 more O at 3.19 Å]. Ca8 and Ca10 have 8 O at 2.37 to 3.07 Å [1 more O at 3.52 to 3.61 Å]. Ca9 and Ca12 have 7 O at 2.23 to 2.74 Å [more O from 3.21 Å]. Ca14 has 8 O (6 at 2.36 to 2.53 and 2 at 3.20 to 3.23 Å) [1 more O at 3.36 Å]. Ca15 has 8 O at 2.29 to 2.89 Å. Ta1, Ta2, Ta4, Ta5, Ta6, Ta8, Ta10, Ta11, Ta13 and Ta15 have 6 O at 1.90 to 2.11 Å [TaO₆ octahedron, uneven bonds, angles 81 to 101°]. Ta3, Ta12 and Ta14 have 6 O at 1.92 to 2.03 Å [TaO₆ octahedron, angles 84 to 98°]. Ta7 and Ta9 have 6 O at 1.90 to 2.12 Å [TaO₆ octahedron, uneven bonds, angles 81 to 111°]. O1, O5, O7, O10, O12, O13, O18, O19, O20, O22, O23, O25, O26, O27, O29, O30, O34, O42, O43, O46 and O47 have 2 Ta at 1.93 to 2.12 Å (133 to 146° apart) and 2 Ca at 2.47 to 2.87 Å. O2, O3, O4, O11, O14, O15, O17, O21, O31, O35, O36, O37, O39 and O45 have 1 Ta at 1.90 to 2.00 Å and 3 Ca at 2.16 to 2.49 Å. O6, O9, O28 and O40 have 2 Ta at 1.93 to 1.97 Å (139 to 146° apart) and 1 Ca at 2.56 to 2.81 Å. O8, O16, O24, O38 and O49 have 2 Ta at 1.92 to 2.06 Å (132 to 144° apart) and 2 Ca (1 at 2.47 to 2.62 and 1 at 2.87 to 3.20 Å). O32 has 2 Ta at 1.99 and 2.11 Å (130° apart) and 2 Ca at 2.40 and 2.72 Å. O33 and O44 have 2 Ta at 1.96 to 1.98 Å (138 to 140° apart) and 2 Ca at 2.62 to 2.89 Å. O41 has 2 Ta at 1.96 and 1.97 Å (140° apart) and 2 Ca at 2.76 and 3.23 Å. O48 has 2 Ta at 1.97 and 2.03 Å (136° apart) and 2 Ca at 2.48 and 2.54 Å. The shortest Ca–Ta distance is 3.37 Å, Ca–Ca 3.60 Å and Ta–Ta 3.65 Å.", "DFT ends in this structure both from the starting structure and from a learned potential's guess.", "Formation energy: −3.314 eV per atom, from fcc Ca (space group Fm-3m), bcc Ta (space group Im-3m) and O₂ molecules.", "Magnetism: no moments survive from a start with parallel spins.", "Band gap (r²SCAN): 3.86 eV, indirect, from the zone-boundary point k = (1, 0, 0) to Γ. The least direct gap is 3.97 eV, at Γ. Here k is in the reciprocal axes of the conventional cell.", "Band gap in r²SCAN, with spin–orbit coupling: 3.70 eV, against 3.86 eV without it. The edges weren't searched for, so the gap with it may be narrower. With it the least direct gap is 3.82 eV.", "In r²SCAN the coupling raises the formation energy by 0.002 eV per atom, to −3.312."]}, "run_times": {"this_calculation": ["The learned potential PET-MAD, first guess at the structure, which DFT may not use (154 atoms): 81 s on 4 vCPUs (Intel Xeon).", "r²SCAN single point, 4 runs (154 atoms): from 83 s (9 k-points) to 3.0 min (25 k-points) on 16 vCPUs, summing to 9.4 min.", "r²SCAN relaxation, 2 runs (154 atoms, 9 k-points): 3.7 min (10 steps) and 4.7 min (9 steps) on 16 vCPUs (Intel Xeon).", "r²SCAN single point with band energies, 2 runs (154 atoms, 9 k-points): 3.9 min (bands at 24 k-points) and 4.2 min (bands at 20 k-points) on 16 vCPUs (AMD EPYC).", "r²SCAN+SOC single point with band energies (154 atoms, 9 k-points, bands at 9 k-points): 11 min on 16 vCPUs (AMD EPYC).", "Together these used 10 vCPU-hours."]}}